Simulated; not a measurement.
{"title": "A matched pair for the selective deposition of Mo: MoF₆, with SiMe₃(NMe₂) as the inhibitor, on Mo(110) and on SiO₂", "precursor": "MoF₆ [molybdenum hexafluoride]", "inhibitor": "SiMe₃(NMe₂) [(dimethylamino)trimethylsilane]", "co-reactant": "H₂ [hydrogen]", "series": ["Selective deposition: each precursor, after SiMe₃(NMe₂) [(dimethylamino)trimethylsilane], on two surfaces. The first is bare Mo(110), and the second is amorphous SiO₂ with 4.1 OH per nm²", "Selective deposition: MoF₆ [molybdenum hexafluoride], after each inhibitor, on two surfaces. The first is bare Mo(110), and the second is amorphous SiO₂ with 4.1 OH per nm²"], "method": "Plane-wave PAW DFT, on periodic slabs. Learned potentials quenched any glass and proposed the poses and paths, and r²SCAN+rVV10 refined the lowest, so it gives the structures, bond lengths and charges. The other functionals' energies are single points on those structures, with hybrids only where the slab has a gap. A lower pose or path may exist, and only a few sorts of first reaction were searched. On a layer those were up to three sorts at what is left of the surface, and one attack on the inhibitor.", "known_errors": "Such calculations failed our test of whether they predict a measured selectivity. A kinetic rule, which we fixed beforehand, turned their energies into a call of growth on one surface, on the other, or with no selectivity. It was right for 22 of 50 published cases (44%), where always saying “no selectivity” is right for 25. Of the 25 selective cases it got 6 and had 3 backwards, and it called 9 of the other 25 selective. Where all the functionals agreed it was right for 19 of 38. On 24 further cases it got 11, as does that same guess. This tests the slabs, the energies and that rule together, and says nothing of any one energy's accuracy. The simpler comparisons of rates that are given here weren't tested themselves, and neither they nor the methods' agreement should be read as a forecast of whether or where a film grows. Each surface is one small, ideal patch, which is taken to stay as it is. A rate is that of the most reactive site that was found, however scarce, so a face with few such sites can seem as reactive as one with many. Steps, grain boundaries, dirt, later reactions, the precursor's decomposition in the gas and the growth of nuclei are left out, so a ratio of first steps' rates isn't a film's selectivity. This method's transition states missed our check against measurements: r²SCAN+rVV10 put 18 of 19, mostly of small molecules on silicon and metals, lower against the gas than experiments do, and was off by 0.38 eV on average (76% of their mean size, or 3.7 decades in a rate at 250 °C), and rev-vdW-DF2 by 0.30 eV (59%). A second check judged r²SCAN+rVV10's mean errors by pass marks that we fixed beforehand. Its measurements are mostly of small molecules, and its desorptions mostly of weakly bound ones, near 200 K. The 55 free-energy barriers to desorption from metals were 22% off, mostly too high, which passes, but is no better than guessing one value for all (rev-vdW-DF2 was 30% off, mostly too low, and misses). Without Au and Ag r²SCAN+rVV10's error is 32%, which would miss. The 31 on bare oxides and graphite were 18% off, which passes (rev-vdW-DF2 was 29% off, and misses). The 20 prefactors of desorption were 1.5 decades off, mostly too high, which only just passes, but is no better than guessing one value for all. The 16 free-energy barriers to a first reaction on metals were 26% off, mostly too low, which misses (rev-vdW-DF2 was 26% off, mostly too low, and misses). The 14 free-energy barriers to a layer's decomposition on metals were 51% off, mostly too high, which misses, and is no better than guessing one value for all (rev-vdW-DF2 was 50% off, and misses). The worst was four times too high, in a perfect layer that left its fragments no free site, and 3 more layers gave no value. The 10 chances that a precursor reacts at a collision were 4.2 decades off, too high in 8, which misses, and is no better than guessing one value for all (rev-vdW-DF2 was 4.0 decades off, too high in 8, and misses). About half of those references are our estimates from the dose that saturates a face, whereas the calculation is for its best site. The 12 chances that H₂ or CH₄ reacts at a collision with a metal were 1.6 decades off, too high in 12, which passes (rev-vdW-DF2 was 1.0 decades off, too high in 10, and passes). The 43 full layers' densities were 27% off, which misses. On metals the outcome was right for 42 of 43 molecules that react on heating, and 18 of 27 that leave whole, which misses. Another 5 of its slowest cases hadn't ended. No rate was checked for a precursor of Mo, Ru or Hf, on a native oxide, or for any precursor on a layer. The SiO₂ slab isn't in its lowest form. The values here count from the slab as it was prepared, unless they say otherwise.", "definitions": "Energies are electronic ones, in eV, with no zero-point term. A binding energy, a top and a reaction energy count from the surface and the molecule apart, and are negative where they lie lower. A reaction's top is its highest saddle, or what stands in for one, and its products may lie higher still. Its barrier is that top above the whole molecule's bound state, as it's given. No barrier was searched between that state and the gas or a path's start, so the desorption barrier is taken as the binding's size. A reaction's values are those of the site where its path was followed, and its product may lie lower at another. A table of the fastest reaction's rates takes each method's own fastest at each temperature. But on a layer each reaction's way in from the gas was followed too, and gives the top where it's the harder step. A layer's loss counts from the intact layer, with any co-reactant apart. It's that of one of the better-held molecules, so a weaker one may go sooner, and the last ones later. A method that has no value for it is given r²SCAN+rVV10's in the fates. Those and the uptakes are a freshly dosed layer's, before any co-reactant. A star marks what is bound to the surface, and ·H a molecule or ligand that has taken up a hydrogen.", "rates": {"about": "Rates are by transition-state theory, from each named method's energies on r²SCAN+rVV10's structures, with a value for each temperature. The spread is the range of the methods' logarithms. rev-vdW-DF2 and optB88-vdW are close kin, so their agreement shows little. Gases are ideal, with their translation, rigid rotation, symmetry number and spin. Calculated vibrations are r²SCAN+rVV10's harmonic ones, of the whole molecule and of the surface's light atoms that it engages. A small imaginary one counts as real, and any under 50 cm⁻¹ is raised to that. Vibrations from the clean face are r²SCAN+rVV10's harmonic ones for the same sort of state without the inhibitor, so they leave out any entropy that crowding takes. Estimated vibrations come from a rule of ours, which turns a gas's rigid motions into soft vibrations and is fitted to calculated ones, so their prefactors are only typical ones. On 919 calculated states, most of them outside that fit, it misses the free energy's thermal part by 12% on average (about 13-fold in a rate at 280 °C), and by far more with bulky ligands, so it's shifted to match a like calculated state where there is one. Every site is taken to cover 0.2 nm², to match the calculated one, to ignore its neighbours and to trap each molecule that strikes it while it's empty. Desorption follows from that by detailed balance. “At once” marks a constant over kT/h, about 10¹³ s⁻¹, where this theory fails and no spread is given. A reaction's rate is how fast an unreacted site is converted for good, if that were its only reaction. A product can fall back until its by-product leaves, or until a further step uses it up, which is assumed to take a second. Only the time that a site spends unreacted is counted, so a rate can exceed that step's. A reaction with no barrier, whose product lies below the bound molecule, is taken straight from the gas, with no wait as that molecule, so its rate is an upper limit. A layer's group that leaves as a molecule counts as lost only once it's in the gas. An H atom that splits off an arriving molecule on a metal is assumed not to return. The rate includes the wait for a molecule, so it can't exceed the collisions, and methods that all reach that limit may still differ on the barrier. Tunnelling, other conformers and a weakly bound molecule's free gliding are left out, so the spread isn't the whole error. These are single steps on an ideal face, and not rates of growth.", "celsius": [250, 400, 550], "pressures_Pa": {"precursor": 10, "inhibitor": 100, "co-reactant": 100}}, "surfaces": {"Mo(110)": {"is": "bare Mo(110)", "work_function_eV": {"r²SCAN+rVV10": 4.74}}, "SiO₂": {"is": "amorphous SiO₂ with 4.1 OH per nm²", "note": "This is one patch of 1.5 nm² of one glass, whose sites differ from each other and from other patches'. It has strained small rings, and hollows about 5 Å deep.", "slab's_band_edges_from_the_vacuum_eV": {"r²SCAN+rVV10": {"highest_filled": -8.15, "lowest_empty": -1.93}, "HSE06-D3(BJ)": {"highest_filled": -9.09, "lowest_empty": -1.75}}}}, "precursor_on_the_clean_surfaces": {"Mo(110)": {"cell": "1.12 nm², 64 atoms before the gas, 3×3 k-points and 570 eV", "whole_molecule": {"held_by": "4 bonds between its F and the face's Mo and 2 bonds between its Mo and the face's Mo", "shortest_distances_Å": {"its F to the face's Mo": 2.07, "its Mo to the face's Mo": 3.21}, "its_most_stretched_bond": "Mo–F, by 13%", "bader_charge_of_the_bound_molecule_e": -1.64, "binding_energy_eV": {"r²SCAN+rVV10": -3.39, "rev-vdW-DF2": -2.59, "optB88-vdW": -2.79, "spread": "0.80 eV (24%)"}, "vibrations": "calculated", "desorption": {"log10_prefactor_per_second_at_400_C": 15.7, "log10_rate_constant_per_second": {"r²SCAN+rVV10": [-15.9, -8.8, -4.3], "rev-vdW-DF2": [-8.1, -2.8, 0.6], "optB88-vdW": [-10.0, -4.3, -0.7], "spread": [7.8, 6.0, 4.9]}}}, "fastest_reaction_by_r²SCAN+rVV10_at_400_C": {"equation": "MoF₆ → MoF₄* + F* + F*", "doubts": ["Some of these results are doubtful; see the notes after them."], "sort": "a reaction in which its Mo–F bond parts", "bader_charge_of_the_gas's_atoms_at_its_end_e": -3.02, "reaction_energy_eV": {"r²SCAN+rVV10": -6.16, "rev-vdW-DF2": -5.26, "optB88-vdW": -5.4, "spread": "0.90 eV (15%)"}, "vibrations": "calculated", "notes_on_the_results": {"doubts": ["No barrier was found on the path to its product, so its rate is an upper limit.", "Its reaction energy is that of a lower form of the product, to which no way was calculated."]}}, "log10_rate_of_the_fastest_reaction_per_site_per_second": {"r²SCAN+rVV10": [4.2, 4.1, 4.1], "rev-vdW-DF2": [4.2, 4.1, 4.1], "optB88-vdW": [4.2, 4.1, 4.1], "spread": [0.0, 0.0, 0.0]}, "other_reactions": [{"equation": "MoF₆ → MoF₄* + F* + F*, in which further bonds part too", "doubts": ["Some of these results are doubtful; see the notes after them."], "r²SCAN+rVV10": {"reaction_energy_eV": -6.08}, "notes_on_the_results": {"doubts": ["Bonds other than its own changed too, and the energies include that.", "Its reaction energy is that of a lower form of the product, to which no way was calculated."]}}]}, "SiO₂": "It isn't given here."}, "inhibitor_on_the_clean_surfaces": {"Mo(110)": {"cell": "1.12 nm², 64 atoms before the gas, 3×3 k-points and 510 eV", "whole_molecule": {"held_by": "1 bond between its N and the face's Mo", "shortest_distances_Å": {"its N to the face's Mo": 2.45}, "its_most_stretched_bond": "Si–N, by 5%", "bader_charge_of_the_bound_molecule_e": -0.12, "binding_energy_eV": {"r²SCAN+rVV10": -1.33, "rev-vdW-DF2": -1.1, "optB88-vdW": -1.15, "spread": "0.23 eV (17%)"}, "vibrations": "calculated", "desorption": {"log10_prefactor_per_second_at_400_C": 18.3, "log10_rate_constant_per_second": {"r²SCAN+rVV10": [6.1, 8.9, 10.6], "rev-vdW-DF2": [8.4, 10.6, 12.0], "optB88-vdW": [7.9, 10.3, 11.7], "spread": [2.3, 1.7, 1.4]}}}, "fastest_reaction_by_r²SCAN+rVV10_at_400_C": {"equation": "SiMe₃(NMe₂) → C₅H₁₄NSi* + H*, by C–H scission", "doubts": ["Some of these results are doubtful; see the notes after them."], "sort": "scission of one of its C–H bonds", "lengths_at_its_top_Å": {"C–H, parting": 1.43}, "bader_charge_of_the_gas's_atoms_at_its_end_e": -1.11, "barrier_eV": {"r²SCAN+rVV10": 0.41, "rev-vdW-DF2": 0.4, "optB88-vdW": 0.48, "spread": "0.08 eV (20%)"}, "top_eV": {"r²SCAN+rVV10": -0.92, "rev-vdW-DF2": -0.7, "optB88-vdW": -0.67, "spread": "0.25 eV (27%)"}, "reaction_energy_eV": {"r²SCAN+rVV10": -2.35, "rev-vdW-DF2": -2.03, "optB88-vdW": -1.97, "spread": "0.38 eV (16%)"}, "vibrations": "calculated", "log10_prefactor_per_second_at_400_C": 12.0, "notes_on_the_results": {"doubts": ["By r²SCAN+rVV10 at 400 °C its H could return within a second, so its rate holds only if that H is carried off.", "Its reaction energy is that of a lower form of the product, to which no way was calculated."]}}, "log10_rate_of_the_fastest_reaction_per_site_per_second": {"r²SCAN+rVV10": [5.3, 5.2, 4.7], "rev-vdW-DF2": [5.3, 4.4, 3.5], "optB88-vdW": [5.2, 4.2, 3.3], "spread": [0.1, 1.0, 1.4]}, "other_reactions": [{"equation": "SiMe₃(NMe₂) → SiC₄H₁₂N* + CH₃*", "doubts": ["Some of these results are doubtful; see the notes after them."], "r²SCAN+rVV10": {"reaction_energy_eV": -2.36}, "notes_on_the_results": {"doubts": ["At 400 °C its product mostly falls back.", "Its reaction energy is that of a lower form of the product, to which no way was calculated."]}}, {"equation": "SiMe₃(NMe₂) → SiMe₃* + NMe₂*", "doubts": ["Some of these results are doubtful; see the notes after them."], "r²SCAN+rVV10": {"reaction_energy_eV": -2.42}, "notes_on_the_results": {"doubts": ["No path was found.", "On its path the molecule comes near its periodic image, so the values include that contact."]}}]}, "SiO₂": {"cell": "1.45 nm², 101 atoms before the gas, 1×1 k-points and 540 eV", "whole_molecule": {"held_by": "1 hydrogen bond between its N and the face's H", "shortest_distances_Å": {"its N to the face's H": 1.61}, "its_most_stretched_bond": "Si–N, by 3%", "bader_charge_of_the_bound_molecule_e": 0.12, "binding_energy_eV": {"r²SCAN+rVV10": -1.08, "rev-vdW-DF2": -1.06, "optB88-vdW": -1.3, "HSE06-D3(BJ)": -1.18, "ωB97M-V": -1.06, "spread": "0.24 eV (22%)"}, "vibrations": "calculated", "desorption": {"log10_prefactor_per_second_at_400_C": 18.2, "log10_rate_constant_per_second": {"r²SCAN+rVV10": [8.8, 10.9, 12.2], "rev-vdW-DF2": [9.0, 11.1, 12.4], "optB88-vdW": [6.7, 9.3, 10.9], "HSE06-D3(BJ)": [7.9, 10.2, 11.7], "ωB97M-V": [9.1, 11.1, 12.4], "spread": [2.4, 1.8, 1.5]}}}, "fastest_reaction_by_r²SCAN+rVV10_at_400_C": {"equation": "O–H* + SiMe₃(NMe₂) → O–SiMe₃* + HNMe₂", "doubts": ["Some of these results are doubtful; see the notes after them."], "sort": "exchange of its NMe₂ with the face's O–H", "lengths_at_its_top_Å": {"O–H, parting": 2.16, "H–N, forming": 1.02, "Si–O, forming": 1.93}, "barrier_eV": {"r²SCAN+rVV10": 0.45, "rev-vdW-DF2": 0.48, "optB88-vdW": 0.43, "HSE06-D3(BJ)": 0.54, "ωB97M-V": 0.38, "spread": "0.16 eV (36%)"}, "top_eV": {"r²SCAN+rVV10": -0.64, "rev-vdW-DF2": -0.59, "optB88-vdW": -0.87, "HSE06-D3(BJ)": -0.64, "ωB97M-V": -0.68, "spread": "0.28 eV (44%)"}, "reaction_energy_with_the_by_product_in_the_gas_eV": {"r²SCAN+rVV10": -0.99, "rev-vdW-DF2": -0.92, "optB88-vdW": -1.02, "HSE06-D3(BJ)": -1.01, "ωB97M-V": -1.0, "spread": "0.10 eV (10%)"}, "desorption_barrier_of_the_by_product_eV": {"r²SCAN+rVV10": 0.51, "rev-vdW-DF2": 0.47, "optB88-vdW": 0.66, "HSE06-D3(BJ)": 0.54, "ωB97M-V": 0.54, "spread": "0.19 eV (37%)"}, "vibrations": "calculated", "log10_prefactor_per_second_at_400_C": 12.1, "notes_on_the_results": {"doubts": ["An approximate top stands in for its transition state, so its rate is rough.", "Its top is a saddle that a separate search of ours found, and wasn't converged again here."]}}, "log10_rate_of_the_fastest_reaction_per_site_per_second": {"r²SCAN+rVV10": [3.3, 2.4, 1.7], "rev-vdW-DF2": [2.8, 2.0, 1.4], "optB88-vdW": [5.1, 4.1, 3.2], "HSE06-D3(BJ)": [3.3, 2.3, 1.7], "ωB97M-V": [3.7, 2.6, 2.0], "spread": [2.3, 2.1, 1.8]}}}, "inhibitor_layers": {"Mo(110)": {"form": "a layer of SiC₅H₁₄N from SiMe₃(NMe₂), held by C–Mo and N–Mo bonds (SiMe₃(NMe₂) → SiC₅H₁₄N* + ½ H₂)", "molecules_in_the_cell": 3, "molecules_per_nm2": 2.0, "height_Å": 5.5, "bonds_to_the_face": {"C–Mo": {"for_each_molecule": 2.3, "mean_Å": 2.36}, "N–Mo": {"for_each_molecule": 1.0, "mean_Å": 2.44}}, "share_of_the_face_hidden_from_above": 0.82, "widest_opening_from_above_Å": 1.9, "widest_opening_with_one_missing_Å": 7.2, "energy_of_adding_the_first_eV": {"r²SCAN+rVV10": -1.64, "rev-vdW-DF2": -1.46, "optB88-vdW": -1.42, "spread": "0.22 eV (13%)"}, "loss_by_heat": {"equation": "C₅H₁₄NSi* → CH₂* + C₄H₁₂NSi*", "doubts": ["Only the scission of one of each molecule's Si–C bonds was searched. Its other bonds may part far sooner.", "Some of these results are doubtful; see the notes after them."], "top_eV": {"r²SCAN+rVV10": 0.28, "rev-vdW-DF2": 0.26, "optB88-vdW": 0.36, "spread": "0.10 eV (36%)"}, "reaction_energy_eV": {"r²SCAN+rVV10": -0.34, "rev-vdW-DF2": -0.27, "optB88-vdW": -0.13, "spread": "0.21 eV (62%)"}, "vibrations": "calculated and estimated", "log10_rate_of_crossing_its_top_per_molecule_per_second": {"r²SCAN+rVV10": [10.1, 10.6, 11.0], "rev-vdW-DF2": [10.3, 10.8, 11.1], "optB88-vdW": [9.4, 10.1, 10.5], "spread": [0.9, 0.7, 0.6]}, "notes_on_the_results": {"doubts": ["By r²SCAN+rVV10 at 400 °C its product mostly falls back, so its rate of crossing is an upper limit on its decomposing by this path.", "In C₅H₁₄NSi* → CH₂* + C₄H₁₂NSi* nothing was followed to the gas. Its products lie where the path ended, which may be far above their lowest places. So the molecule may decompose nearly as fast as it crosses that top."]}}, "loss_by_H₂": {"equation": "C₅H₁₄NSi* + H₂ → SiMe₃(NMe₂) + H*", "doubts": ["Some of these results are doubtful; see the notes after them."], "reaction_energy_with_the_by_product_in_the_gas_eV": {"r²SCAN+rVV10": 0.46, "rev-vdW-DF2": 0.46, "optB88-vdW": 0.58, "spread": "0.12 eV (26%)"}, "vibrations": "calculated", "notes_on_the_results": {"doubts": ["Its path passes through a minimum at -1.47 eV in r²SCAN+rVV10, and its rate includes the wait there, with another state's vibrations standing in for that minimum's.", "This is of H₂'s binding. The bound molecule has a bond far longer than in the gas (H–H, by 25%), so it's only loosely called whole.", "The layer is crowded, in that its weakest molecule gains 0.4 eV less than a lone one in r²SCAN+rVV10. Any one molecule's loss can relieve that, so a fast loss may only thin the layer."]}}}, "SiO₂": {"form": "a layer of SiC₃H₉ from SiMe₃(NMe₂), held by Si–O bonds, in place of some of the face's H (SiMe₃(NMe₂) + H* → SiC₃H₉* + C₂H₇N)", "molecules_in_the_cell": 4, "molecules_per_nm2": 2.8, "height_Å": 3.1, "bonds_to_the_face": {"Si–O": {"for_each_molecule": 1.0, "mean_Å": 1.67}}, "share_of_the_face_hidden_from_above": 0.79, "widest_opening_from_above_Å": 3.2, "widest_opening_with_one_missing_Å": 5.1, "face's_protons_left_in_the_cell": {"O–H": 2}, "energy_of_adding_the_first_eV": {"r²SCAN+rVV10": -1.06, "rev-vdW-DF2": -0.97, "optB88-vdW": -1.11, "HSE06-D3(BJ)": -1.12, "ωB97M-V": -1.06, "spread": "0.15 eV (14%)"}, "loss_by_heat": {"equation": "C₃H₉OSi* + H* → C₃H₁₀OSi", "doubts": ["Some of these results are doubtful; see the notes after them."], "top_eV": {"r²SCAN+rVV10": 1.49, "rev-vdW-DF2": 1.39, "optB88-vdW": 1.46, "HSE06-D3(BJ)": 1.59, "ωB97M-V": 1.52, "spread": "0.20 eV (13%)"}, "reaction_energy_with_the_by_product_in_the_gas_eV": {"r²SCAN+rVV10": 2.16, "rev-vdW-DF2": 1.95, "optB88-vdW": 2.21, "HSE06-D3(BJ)": 2.31, "ωB97M-V": 2.17, "spread": "0.36 eV (17%)"}, "vibrations": "calculated and estimated", "log10_rate_per_molecule_per_second": {"r²SCAN+rVV10": [-1.4, 2.0, 4.1], "rev-vdW-DF2": [-0.4, 2.7, 4.7], "optB88-vdW": [-1.5, 2.2, 4.3], "HSE06-D3(BJ)": [-2.5, 1.3, 3.5], "ωB97M-V": [-1.7, 1.8, 3.9], "spread": [2.1, 1.4, 1.2]}, "notes_on_the_results": {"doubts": ["Its top has no imaginary vibration among the atoms that were moved, so it's very flat, or needs more of the face to move.", "A path with a saddle 0.28 eV lower was passed over, for its poorer product or its other stages.", "The step C₃H₉OSi* + H* → C₃H₁₀OSi uses up a cell's 2 remaining acidic H, so by itself it can take at most 2 of its 4 molecules, and only thins the layer.", "The layer is crowded, in that its weakest molecule gains 0.4 eV less than a lone one in r²SCAN+rVV10. Any one molecule's loss can relieve that, so a fast loss may only thin the layer."]}}, "loss_by_H₂": {"equation": "C₃H₉Si* + H₂ → C₃H₁₀Si + H*", "doubts": ["Some of these results are doubtful; see the notes after them."], "reaction_energy_with_the_by_product_in_the_gas_eV": {"rev-vdW-DF2": 1.13, "optB88-vdW": 1.4, "HSE06-D3(BJ)": 1.21, "ωB97M-V": 1.29}, "vibrations": "calculated", "notes_on_the_results": {"doubts": ["The layer is crowded, in that its weakest molecule gains 0.4 eV less than a lone one in r²SCAN+rVV10. Any one molecule's loss can relieve that, so a fast loss may only thin the layer."]}}}}, "precursor_on_a_full_layer": {"Mo(110)": {"note": "These take the layer as given, though r²SCAN+rVV10 doesn't show it to stay at 250 or 400 or 550 °C.", "cell": "1.54 nm², with 151 atoms in the slab and its layer, 2×2 k-points and a cutoff of 570 eV", "not_searched": ["No further reaction was searched, since in the learned potential the precursor reacts freely with the face itself."], "whole_molecule": {"held_by": "bonding of its F to the face's Mo", "shortest_distances_Å": {"its F to the face's Mo": 2.09}, "height_of_its_Mo_above_the_undisturbed_layer's_highest_heavy_atom_Å": -0.6, "bader_charge_of_the_bound_molecule_e": -1.55, "binding_energy_eV": {"r²SCAN+rVV10": -2.8, "rev-vdW-DF2": -2.0, "optB88-vdW": -2.3, "spread": "0.80 eV (29%)"}, "vibrations": "estimated", "desorption": {"log10_prefactor_per_second_at_400_C": 16.2, "log10_rate_constant_per_second": {"r²SCAN+rVV10": [-9.7, -3.9, -0.3], "rev-vdW-DF2": [-2.1, 2.0, 4.6], "optB88-vdW": [-5.0, -0.2, 2.8], "spread": [7.6, 5.9, 4.9]}}}, "fastest_reaction_by_r²SCAN+rVV10_at_400_C": {"equation": "MoF₆ → its products* (Mo–F parted)", "doubts": ["Some of these results are doubtful; see the notes after them."], "sort": "the reaction of a pose as DFT relaxed it", "reaction_energy_eV": {"r²SCAN+rVV10": -4.08, "rev-vdW-DF2": -3.21, "optB88-vdW": -3.58, "spread": "0.87 eV (21%)"}, "vibrations": "estimated", "notes_on_the_results": {"doubts": ["No barrier was found on the path to its product, so its rate is an upper limit.", "That nothing hinders its way from the gas is the learned potential's finding alone.", "The search moved inhibitors by up to 1.7 Å across the face, and the energies include that. No barrier to those moves was calculated, so the layer may block more than this shows."]}}, "log10_rate_of_the_fastest_reaction_per_site_per_second": {"r²SCAN+rVV10": [4.2, 4.1, 4.1], "rev-vdW-DF2": [4.2, 4.1, 4.1], "optB88-vdW": [4.2, 4.1, 4.1], "spread": [0.0, 0.0, 0.0]}, "other_reactions": [{"equation": "MoF₆ → its products* (Mo–F parted)", "doubts": ["Some of these results are doubtful; see the notes after them."], "r²SCAN+rVV10": {"reaction_energy_eV": -4.44}, "notes_on_the_results": {"doubts": ["The search moved inhibitors by up to 1.7 Å across the face, and the energies include that. No barrier to those moves was calculated, so the layer may block more than this shows.", "Other bonds changed too, or an inhibitor was pushed up, and the energies include that."]}}]}, "SiO₂": {"note": "These take the layer as given, though r²SCAN+rVV10 doesn't show it to stay at 400 or 550 °C.", "cell": "1.45 nm², with 149 atoms in the slab and its layer, 1×1 k-points and a cutoff of 570 eV", "whole_molecule": {"held_by": "no bond or hydrogen bond, going by distances", "shortest_distances_Å": {"its F to an inhibitor's H": 2.56}, "height_of_its_Mo_above_the_undisturbed_layer's_highest_heavy_atom_Å": 1.1, "bader_charge_of_the_bound_molecule_e": -0.06, "binding_energy_eV": {"r²SCAN+rVV10": -0.36, "rev-vdW-DF2": -0.27, "optB88-vdW": -0.45, "HSE06-D3(BJ)": -0.37, "spread": "0.18 eV (50%)"}, "vibrations": "estimated", "desorption": {"log10_rate_constant_per_second": {"r²SCAN+rVV10": ["at once", "at once", "at once"], "rev-vdW-DF2": ["at once", "at once", "at once"], "optB88-vdW": [12.4, 13.1, "at once"], "HSE06-D3(BJ)": ["at once", "at once", "at once"]}}}, "fastest_reaction_by_r²SCAN+rVV10_at_400_C": {"equation": "O–[C₃H₉Si]* + MoF₆ → O–MoF₅* + [C₃H₉Si]F, where the inhibitor's group is in square brackets", "sort": "an attack across the Si–O bond that anchors the inhibitor", "lengths_at_its_top_Å": {"Si–O, parting": 2.16, "Si–F, forming": 1.99, "Mo–O, forming": 2.03}, "barrier_eV": {"r²SCAN+rVV10": 1.66, "rev-vdW-DF2": 1.88, "optB88-vdW": 1.8, "HSE06-D3(BJ)": 2.01, "spread": "0.35 eV (21%)"}, "top_eV": {"r²SCAN+rVV10": 1.3, "rev-vdW-DF2": 1.61, "optB88-vdW": 1.35, "HSE06-D3(BJ)": 1.63, "spread": "0.33 eV (25%)"}, "reaction_energy_with_the_by_product_in_the_gas_eV": {"r²SCAN+rVV10": -0.23, "rev-vdW-DF2": -0.11, "optB88-vdW": -0.07, "HSE06-D3(BJ)": -0.16, "spread": "0.16 eV (70%)"}, "desorption_barrier_of_the_by_product_eV": {"r²SCAN+rVV10": 0.3, "rev-vdW-DF2": 0.14, "optB88-vdW": 0.51, "HSE06-D3(BJ)": 0.33, "spread": "0.37 eV (123%)"}, "vibrations": "estimated", "log10_prefactor_per_second_at_400_C": 12.4}, "log10_rate_of_the_fastest_reaction_per_site_per_second": {"r²SCAN+rVV10": [-13.2, -10.1, -8.1], "rev-vdW-DF2": [-16.2, -12.4, -9.9], "optB88-vdW": [-13.7, -10.4, -8.3], "HSE06-D3(BJ)": [-16.4, -12.6, -10.1], "spread": [3.2, 2.5, 2.0]}, "other_reactions": [{"equation": "O–H* + MoF₆ → O–MoF₅* + HF", "r²SCAN+rVV10": {"reaction_energy_with_the_by_product_in_the_gas_eV": 0.8}}]}}, "precursor_on_a_layer_with_one_molecule_missing": {"Mo(110)": {"note": "These take the layer as given, though r²SCAN+rVV10 doesn't show it to stay at 250 or 400 or 550 °C.", "cell": "1.54 nm², with 130 atoms in the slab and its layer, 2×2 k-points and a cutoff of 570 eV", "not_searched": ["No further reaction was searched, since in the learned potential the precursor reacts freely with the face itself."], "whole_molecule": {"held_by": "bonding of its F to the face's Mo", "shortest_distances_Å": {"its F to the face's Mo": 2.08}, "height_of_its_Mo_above_the_undisturbed_layer's_highest_heavy_atom_Å": -1.3, "bader_charge_of_the_bound_molecule_e": -1.66, "binding_energy_eV": {"r²SCAN+rVV10": -4.02, "rev-vdW-DF2": -3.16, "optB88-vdW": -3.49, "spread": "0.86 eV (21%)"}, "vibrations": "estimated", "desorption": {"log10_prefactor_per_second_at_400_C": 16.2, "log10_rate_constant_per_second": {"r²SCAN+rVV10": [-21.5, -13.0, -7.7], "rev-vdW-DF2": [-13.2, -6.6, -2.5], "optB88-vdW": [-16.4, -9.1, -4.5], "spread": [8.3, 6.4, 5.2]}}}, "fastest_reaction_by_r²SCAN+rVV10_at_400_C": {"equation": "MoF₆ → its products* (Mo–F parted)", "doubts": ["Some of these results are doubtful; see the notes after them."], "sort": "the reaction of a pose as DFT relaxed it", "reaction_energy_eV": {"r²SCAN+rVV10": -5.88, "rev-vdW-DF2": -5.02, "optB88-vdW": -5.25, "spread": "0.86 eV (15%)"}, "vibrations": "estimated", "notes_on_the_results": {"doubts": ["No barrier was found on the path to its product, so its rate is an upper limit.", "That nothing hinders its way from the gas is the learned potential's finding alone."]}}, "log10_rate_of_the_fastest_reaction_per_site_per_second": {"r²SCAN+rVV10": [4.2, 4.1, 4.1], "rev-vdW-DF2": [4.2, 4.1, 4.1], "optB88-vdW": [4.2, 4.1, 4.1], "spread": [0.0, 0.0, 0.0]}}, "SiO₂": {"note": "These take the layer as given, though r²SCAN+rVV10 doesn't show it to stay at 400 or 550 °C.", "cell": "1.45 nm², with 137 atoms in the slab and its layer, 1×1 k-points and a cutoff of 570 eV", "whole_molecule": {"held_by": "no bond or hydrogen bond, going by distances", "shortest_distances_Å": {"its F to an inhibitor's H": 2.35}, "height_of_its_Mo_above_the_undisturbed_layer's_highest_heavy_atom_Å": 0.1, "bader_charge_of_the_bound_molecule_e": -0.05, "binding_energy_eV": {"r²SCAN+rVV10": -0.41, "rev-vdW-DF2": -0.32, "optB88-vdW": -0.52, "HSE06-D3(BJ)": -0.45, "spread": "0.20 eV (49%)"}, "vibrations": "estimated", "desorption": {"log10_rate_constant_per_second": {"r²SCAN+rVV10": [12.7, "at once", "at once"], "rev-vdW-DF2": ["at once", "at once", "at once"], "optB88-vdW": [11.7, 12.5, 13.0], "HSE06-D3(BJ)": [12.4, 13.1, "at once"]}}}, "fastest_reaction_by_r²SCAN+rVV10_at_400_C": {"equation": "O–H* + MoF₆ → O–MoF₅* + HF", "sort": "exchange of its F with the face's O–H", "lengths_at_its_top_Å": {"O–H, parting": 1.26, "H–F, forming": 1.12, "Mo–O, forming": 2.06}, "barrier_eV": {"r²SCAN+rVV10": 0.93, "rev-vdW-DF2": 1.09, "optB88-vdW": 1.12, "HSE06-D3(BJ)": 1.15, "spread": "0.22 eV (24%)"}, "top_eV": {"r²SCAN+rVV10": 0.52, "rev-vdW-DF2": 0.77, "optB88-vdW": 0.6, "HSE06-D3(BJ)": 0.7, "spread": "0.25 eV (48%)"}, "reaction_energy_with_the_by_product_in_the_gas_eV": {"r²SCAN+rVV10": 0.18, "rev-vdW-DF2": 0.25, "optB88-vdW": 0.1, "HSE06-D3(BJ)": 0.05, "spread": "0.20 eV (111%)"}, "desorption_barrier_of_the_by_product_eV": {"r²SCAN+rVV10": 0.36, "rev-vdW-DF2": 0.27, "optB88-vdW": 0.33, "HSE06-D3(BJ)": 0.23, "spread": "0.13 eV (36%)"}, "vibrations": "calculated and estimated", "log10_prefactor_per_second_at_400_C": 11.2}, "log10_rate_of_the_fastest_reaction_per_site_per_second": {"r²SCAN+rVV10": [-5.2, -4.1, -3.4], "rev-vdW-DF2": [-7.6, -6.0, -4.9], "optB88-vdW": [-6.1, -4.8, -3.9], "HSE06-D3(BJ)": [-7.0, -5.5, -4.5], "spread": [2.4, 1.9, 1.5]}, "other_reactions": [{"equation": "MoF₆ → MoF₅* + F*", "doubts": ["Some of these results are doubtful; see the notes after them."], "r²SCAN+rVV10": {"reaction_energy_eV": -0.76}, "notes_on_the_results": {"doubts": ["At 400 °C its product mostly falls back.", "Its saddle is so flat that the precursor's and the reacting atoms' vibrations show no unstable mode, so it may be only a shoulder."]}}, {"equation": "O–[C₃H₉Si]* + MoF₆ → O–MoF₅* + [C₃H₉Si]F, where the inhibitor's group is in square brackets", "doubts": ["Some of these results are doubtful; see the notes after them."], "r²SCAN+rVV10": {"reaction_energy_with_the_by_product_in_the_gas_eV": -0.16}, "notes_on_the_results": {"doubts": ["Its saddle wasn't followed down to the reactants and the products."]}}]}}, "comparison": {"about": "These are calculated steps on ideal slabs, and no forecast of whether or where a film grows, even where the methods agree. A rule that we built on such steps called 22 of 50 published cases of selective deposition rightly (44%), where always saying “no selectivity” gets 25. What follows comes from the same states as the rates above. The precursor's uptake is how often an empty site gains it for at least a second. Where the bound molecule stays that long, every collision is assumed to count, less any that a calculated saddle before that state turns back. Otherwise it's the collisions times the chance of its likeliest reaction that leaves its central atom there. It has a range where a product can fall back or carry that atom off, or where the whole molecule, if it ignored its neighbours, would fill most sites but leaves within a second, as the further step that uses that state up takes a second or no time. Where r²SCAN+rVV10 has a by-product leave within that second, its calculated exit is the further step, and gives no range. By our own criterion the inhibitor stays where a lone molecule takes the layer's form within 100 s at 100 Pa, and then can't return to the gas within a second. A form that loses an H to a metal, or an acidic one to a bare metallic nitride's N or a metal's adsorbed O (whose hop to the metal is assumed), stays instead unless it's over 0.2 eV uphill in free energy, with that H adsorbed or gone as H₂ at 0.1 Pa, and always where we lack the H's energy. The layer is then taken to be complete, unless heat removes one of its molecules, or takes one over the top of a scission on a metal (other than a β hydrogen's), within a second, which may only thin it, and the precursor then has no rate. Nor has it where a form that wouldn't last crosses such a top, or loses one of two fragments other than H, sooner than it returns to the gas. Otherwise, where no form stays the surface is taken to be clean, though a few molecules may still break there, and where only another form does, whose layer wasn't calculated, the precursor has no rate. A layer is full by our own cut-off on what a further molecule gains, and a missing molecule's site is as it was before the inhibitor came. Further bonds, cross-links and reactions of a molecule's leftover ligands are left out, and only a few sorts of loss were searched. A form that has given off a by-product is assumed not to return, though on a hydroxylated oxide it might, by taking a neighbouring OH's proton.", "the_inhibitor's_fate": {"Mo(110)": {"note": "These leave out a possible way of decomposing, which wasn't searched.", "r²SCAN+rVV10": ["thins or decomposes", "thins or decomposes", "thins or decomposes"], "rev-vdW-DF2": ["thins or decomposes", "thins or decomposes", "thins or decomposes"], "optB88-vdW": ["thins or decomposes", "thins or decomposes", "thins or decomposes"]}, "SiO₂": {"r²SCAN+rVV10": ["stays", "is thinned by heat", "is thinned by heat"], "rev-vdW-DF2": ["stays", "is thinned by heat", "is thinned by heat"], "optB88-vdW": ["stays", "is thinned by heat", "is thinned by heat"], "HSE06-D3(BJ)": ["stays", "is thinned by heat", "is thinned by heat"], "ωB97M-V": ["stays", "is thinned by heat", "is thinned by heat"]}}}}